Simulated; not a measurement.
{"formula": "Sc6Ag5Bi", "space_group": "Immm", "property": "relaxed structure and formation energy", "method": {"name": "r²SCAN", "program": "dft", "known_error": "On alloys and other crystals with few anions or none in our tests, it missed measured formation enthalpies by 0.05 eV per atom and volumes by 1.5% on average. Its competing phases and elements may have used any of our builds. Put on one zero, their energies agreed within 0.13 meV per atom in nine of ten, but about one magnetic run in fifty ended in another state."}, "notes": ["A learned potential took the relaxation's first steps, and DFT finished it. No distortion of lower symmetry was looked for, except any that an order of spins or orbitals brings, so the crystal may be unstable against one.", "The values with spin–orbit coupling rest on a further run, with no atom moved. All the others leave it out.", "The hull is built from a list of measured and predicted phases of these elements, in the same method. Most of those were relaxed by a learned potential and then loosely by DFT, which in a few left the potential's cell as it was.", "In our tests the cohesive energies of 22 transition metals missed by 0.4 eV per atom on average, and a compound carries its elements' errors in proportion.", "Without spin–orbit coupling, which lowers free atoms of Tl, Pb, Bi and Po, the cohesive energy is too high.", "The states at the Fermi level are averaged over about 0.1 eV.", "A label such as Sc1 counts that element's sites, in the structure's order.", "The formation energy is relative to hcp Sc (ferromagnetic in r²SCAN, unlike the real metal; the moments lower that metal by about 40 meV per Sc atom), fcc Ag and rhombohedral Bi.", "Our list of phases has no other structure of this formula, so none was compared."], "values": {"formation_energy_eV_per_atom": -0.322, "energy_above_hull_meV_per_atom": 49, "cohesive_energy_eV_per_atom": 3.72, "band_gap_eV": 0.0, "states_at_fermi_level_per_eV_per_atom": 0.77, "unenhanced_sommerfeld_coefficient_mJ_per_K2_per_mol_of_atoms": 1.82, "density_g_per_cm3": 6.78, "volume_Å3_per_atom": 20.76, "magnetic_order": "none", "formation_energy_with_spin_orbit_eV_per_atom": -0.317, "band_gap_with_spin_orbit_eV": 0.0, "states_at_fermi_level_with_spin_orbit_per_eV_per_atom": 0.77, "dimensions_of_bonding": 3, "is_polar": false, "nearest_neighbours_Å": {"Sc–Ag": 2.84, "Sc–Bi": 3.04}, "neighbours": {"Sc1": "6 Ag (2 at 2.94, 2 at 2.95 and 2 at 3.15 Å), 2 Bi at 3.04 Å and 6 Sc (1 at 3.28, 4 at 3.52 and 1 at 3.62 Å)", "Sc2": "7 Ag at 2.84 to 3.04 Å, 1 Bi at 3.09 Å and 6 Sc at 3.37 to 3.53 Å", "Ag1": "8 Sc (4 at 2.94 and 4 at 3.04 Å), 2 Bi at 3.45 Å and 4 Ag at 3.46 Å", "Ag2": "8 Sc (2 at 2.95, 4 at 2.97 and 2 at 2.99 Å) and 6 Ag (2 at 3.40, 2 at 3.45 and 2 at 3.46 Å)", "Ag3": "8 Sc (2 at 2.84, 4 at 3.01 and 2 at 3.15 Å), 4 Ag (2 at 3.40 and 2 at 3.45 Å) and 2 Bi at 3.55 Å", "Bi": "8 Sc (4 at 3.04 and 4 at 3.09 Å) and 6 Ag (2 at 3.45 and 4 at 3.55 Å)"}, "lowest_mixture_of_other_formulas": [{"formula": "ScAg", "space_group": "Pm-3m", "share_of_atoms": 0.5, "formation_energy_eV_per_atom": -0.266, "structure_is_from": "the Materials Project"}, {"formula": "ScAg2", "space_group": "I4/mmm", "share_of_atoms": 0.25, "formation_energy_eV_per_atom": -0.292, "structure_is_from": "the Materials Project"}, {"formula": "Sc2Bi", "space_group": "P4/nmm", "share_of_atoms": 0.25, "formation_energy_eV_per_atom": -0.66, "structure_is_by_analogy": true}], "energy_above_that_mixture_meV_per_atom": 49}, "structure": {"cell": {"a": 4.882, "b": 6.904, "c": 14.785}, "sites": [["Sc", "4g", 0, 0.2377, 0], ["Sc", "8l", 0, 0.2554, 0.3287], ["Ag", "2b", 0, 0.5, 0.5], ["Ag", "4i", 0, 0, 0.1656], ["Ag", "4j", 0.5, 0, 0.3261], ["Bi", "2c", 0.5, 0.5, 0]], "relaxed_in": "r²SCAN", "before_relaxation": {"source": "a calculated one from the Alexandria database", "space_group": "Immm", "cell": {"a": 4.916, "b": 6.942, "c": 14.817}, "sites": [["Sc", "4g", 0, 0.2379, 0], ["Sc", "8l", 0, 0.2559, 0.3288], ["Ag", "2b", 0, 0.5, 0.5], ["Ag", "4i", 0, 0, 0.1662], ["Ag", "4j", 0.5, 0, 0.3289], ["Bi", "2c", 0.5, 0.5, 0]]}}, "notes_on_the_results": {"notes": ["No lower state came from starting with parallel or opposed spins."]}, "run_times": {"relaxation_and_ground_state": ["The learned potential PET-MAD, first guess at the structure, which DFT may not use (12 atoms): 13 s on 4 vCPUs (AMD EPYC).", "r²SCAN single point, 9 runs (12 atoms): from 10 s (135 k-points, light settings) to 33 s (135 k-points, spin-polarised, light settings) on 4 vCPUs (AMD EPYC), summing to 2.9 min.", "r²SCAN single point, 5 runs: from 6 s (12 atoms, 360 k-points) to 45 s (24 atoms, 120 k-points, spin-polarised, light settings) on 16 vCPUs (AMD EPYC), summing to 2.4 min.", "r²SCAN relaxation (12 atoms, 144 k-points, 4 steps): 12 s on 16 vCPUs (AMD EPYC).", "r²SCAN single point with band energies (12 atoms, 200 k-points, bands at 162 k-points): 15 s on 16 vCPUs (AMD EPYC).", "r²SCAN single point with density of states (12 atoms, 72 k-points, 576-point k-mesh for the density of states): 8 s on 16 vCPUs (AMD EPYC).", "r²SCAN+SOC single point with density of states (12 atoms, 72 k-points, 576-point k-mesh for the density of states): 40 s on 16 vCPUs (AMD EPYC).", "Together these used 71 vCPU-minutes."]}}